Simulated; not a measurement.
{"material": "LaPd₃ on c-BN(110)", "family": "contacts to nitride semiconductors", "design": {"semiconductor": "c-BN", "face": "(110)", "contact": "LaPd3"}, "name": "LaPd₃ on c-BN(110)", "semiconductor": "c-BN", "semiconductor_face": "(110)", "contact": "LaPd3", "contact_structure": "relaxed from COD 1523422", "contact_space_group": "Pm-3m", "spin": "none, so any magnetic order is left out", "terminating_element": null, "segregated_element": null, "method": "Periodic cells of alternating semiconductor and contact, each with two interfaces and its own orientation of the contact, which takes the strain. The learned potential PET-MAD chose each cell's endings and arrangement. Our DFT code then relaxed all but the semiconductor's middle in r²SCAN (PAW, 480 eV). A barrier joins r²SCAN's Fermi level to the bulk's HSE06 band edges through the electrostatic potential in that middle, with spin–orbit coupling in the valence edge. It and the interface energy are means of the cell's two interfaces. The interface energy is against the bulk semiconductor and the strained contact, whose strain energy is the learned potential's, at the chemical potentials given, which are in the middle of any range that is left free, and against the pure element for any added atoms. That with no reservoir has each cell at the potentials that favour it least, of those that the two crystals allow. A relaxation has settled once its forces are under 0.12 eV/Å and the next step promises under 0.03 eV, or once they are under 0.35 eV/Å and two steps have gained under 0.03 eV.", "check_against_measurements": {"summary": "This method failed its comparison with measurements on such contacts. Against published electron barriers of 13 contacts on GaN and AlN, it was 1.16 eV off (root mean square), though studies of n-type and p-type layers differ by more than that among themselves. Within one study, the difference between two contacts was 1.00 eV off, which is worse than the 0.42 eV of predicting none. AlGaN₂, BN, most compounds and interface energies are unchecked. That comparison came before the search was made to favour stoichiometric faces, and a rerun of most of its cases was still worse than predicting none. The calculated gaps of GaN and AlN are 3.15 and 5.61 eV, against a measured 3.43 (Liu et al., MRS Proceedings) and 6.02 (Physical Review B 82, 075208, 2010). So these values are this method's, and aren't known to be a real contact's.", "properties": {}}, "notes": ["every interface is clean and at 0 K; the search lets the outer 3 to 4 Å of each crystal mix, which for a reactive metal can take up most or all of the contact, as that may be only 11 Å thick", "the search is short and can miss the lowest arrangement, and the barriers have no image lowering or band bending", "the k-mesh is shifted to leave out the zone's centre, so states at a band's very edge aren't sampled; a negative barrier means that the Fermi level lies in the band, and its size is rough", "VASP supplied the band edges' small steps from the k-mesh to the true extrema, and the spin–orbit shift", "in choosing the cells, any more or less N than a stoichiometric face has was priced at whichever end of the semiconductor's range of chemical potentials favours it least"], "electron_barrier_eV": 2.15, "hole_barrier_eV": 3.64, "hse06_band_gap_eV": 5.78, "interface_energy_J_per_m2": 3.27, "interface_energy_with_no_reservoir_J_per_m2": 3.59, "values_are": "means over the cells", "cells_without_a_result": 0, "barrier_standard_error_eV": 0.19, "barrier_standard_error_is": "from the 0.27 eV by which such a contact's cells usually scatter", "chemical_potentials_against_the_elements_eV": {"B": -1.32, "N": -1.32, "La": -1.66, "Pd": -0.55}, "cells": [{"contact_face": "(100)", "contact_strains_percent": [5.3, -0.7], "area_angstrom2": 55.4, "formula": "B96La12N96Pd30", "electron_barrier_eV": 2.13, "hole_barrier_eV": 3.65, "interface_energy_J_per_m2": 3.3, "k_mesh": [6, 2, 1], "largest_force_eV_per_angstrom": 0.218, "relaxation_settled": true, "thickest_mixed_layer_angstrom": 0.0, "contact_atoms": 42, "contact_atoms_over_3.6_angstrom_from_the_semiconductors": 30, "structure_from_the_learned_potential": {"lattice_angstrom": [[2.555, 3.613, 0.0], [-10.22, 7.227, 0.0], [2.899, -2.756, 36.563]], "species": ["Pd", "Pd", "Pd", "Pd", "Pd", "Pd", "Pd", "Pd", "La", "La", "Pd", "La", "N", "N", "N", "N", "N", "N", "B", "B", "B", "B", "B", "B", "N", "N", "N", "N", "N", "N", "B", "B", "B", "B", "B", "B", "N", "N", "N", "N", "N", "N", "B", "B", "B", "B", "B", "B", "N", "N", "B", "N", "B", "B", "N", "N", "B", "N", "B", "B", "N", "N", "N", "N", "N", "N", "B", "B", "B", "B", "B", "B", "N", "N", "N", "N", "N", "N", "B", "B", "B", "B", "B", "B", "N", "N", "N", "N", "N", "N", "B", "B", "B", "B", "B", "B", "N", "N", "N", "N", "N", "N", "B", "B", "B", "B", "B", "B", "N", "N", "N", "N", "N", "N", "B", "B", "B", "B", "B", "B", "N", "N", "N", "N", "N", "N", "B", "B", "B", "B", "B", "B", "N", "N", "N", "N", "N", "N", "B", "B", "B", "B", "B", "B", "B", "B", "B", "B", "B", "B", "N", "N", "N", "N", "N", "N", "B", "B", "B", "N", "B", "N", "B", "N", "B", "N", "N", "N", "B", "B", "B", "B", "B", "B", "N", "N", "N", "N", "N", "N", "B", "B", "B", "B", "B", "B", "N", "N", "N", "N", "N", "N", "B", "B", "B", "B", "B", "B", "N", "N", "N", "N", "N", "N", "La", "Pd", "La", "La", "Pd", "Pd", "Pd", "Pd", "Pd", "Pd", "Pd", "Pd", "Pd", "Pd", "Pd", "La", "La", "La", "Pd", "Pd", "Pd", "Pd", "Pd", "Pd", "Pd", "Pd", "Pd", "La", "La", "La"], "cartesian_positions_angstrom": [[-4.728, 6.598, -14.215], [-4.098, 3.56, -14.186], [-0.869, 1.326, -14.148], [-7.722, 6.01, -14.165], [-8.016, 9.04, -14.121], [-1.219, 4.26, -14.085], [-5.972, 4.747, -12.551], [-9.336, 7.322, -12.377], [-2.975, 5.542, -12.132], [0.553, 3.077, -12.06], [-2.504, 2.425, -12.114], [-6.434, 7.578, -11.896], [-7.664, 9.817, -9.636], [-7.649, 6.23, -9.617], [-5.106, 6.236, -9.62], [-2.552, 2.616, -9.62], [0.016, 2.6, -9.586], [-2.557, 6.205, -9.588], [-6.376, 5.54, -9.379], [-1.277, 1.937, -9.37], [1.294, 1.911, -9.346], [-1.266, 5.553, -9.346], [-6.378, 9.182, -9.352], [-3.846, 5.558, -9.32], [1.277, 4.462, -8.343], [-3.826, 8.084, -8.343], [-1.268, 4.459, -8.338], [-8.938, 8.055, -8.336], [-3.835, 4.457, -8.335], [-6.378, 8.08, -8.34], [2.551, 3.582, -8.312], [-2.549, 3.593, -8.31], [-5.099, 7.211, -8.297], [-7.652, 7.203, -8.292], [-5.112, 3.591, -8.302], [0.004, 3.578, -8.293], [-7.662, 9.916, -7.041], [-2.554, 2.691, -7.035], [-5.106, 6.318, -7.025], [-2.557, 6.307, -7.028], [-7.656, 6.313, -7.031], [0.004, 2.685, -7.026], [-6.379, 5.419, -6.986], [1.283, 1.796, -6.983], [-1.275, 1.8, -6.984], [-1.275, 5.411, -6.989], [-6.378, 9.031, -6.984], [-3.838, 5.412, -6.976], [-3.833, 4.499, -5.744], [-6.38, 4.503, -5.749], [-0.001, -0.006, -5.742], [-8.939, 8.112, -5.75], [-5.103, 7.221, -5.727], [-5.107, 3.605, -5.731], [-1.276, 4.501, -5.752], [-6.383, 8.112, -5.747], [-2.554, 3.604, -5.732], [-1.278, 0.895, -5.744], [-7.66, 7.217, -5.73], [0.006, 3.605, -5.738], [-7.66, 9.929, -4.481], [-5.113, 6.312, -4.474], [-2.551, 6.319, -4.477], [-7.667, 6.315, -4.474], [-2.553, 2.703, -4.477], [0.006, 2.705, -4.48], [-3.828, 5.419, -4.456], [-1.274, 5.418, -4.459], [-6.391, 5.416, -4.456], [1.281, 1.803, -4.46], [-6.384, 9.027, -4.458], [-1.274, 1.811, -4.454], [-6.387, 8.13, -3.194], [-3.832, 4.517, -3.194], [-6.387, 4.517, -3.194], [-1.278, 4.517, -3.194], [-8.942, 8.13, -3.194], [-1.278, 0.903, -3.194], [-7.665, 7.227, -3.194], [-5.11, 3.613, -3.194], [-5.11, 7.227, -3.194], [-2.555, 3.613, -3.194], [-10.22, 7.227, -3.194], [0.0, 3.613, -3.194], [-7.665, 6.323, -1.916], [-2.555, 6.323, -1.916], [-5.11, 6.323, -1.916], [-2.555, 2.71, -1.916], [-7.665, 9.936, -1.916], [0.0, 2.71, -1.916], [-6.387, 9.033, -1.916], [-3.832, 5.42, -1.916], [-6.387, 5.42, -1.916], [-1.278, 5.42, -1.916], [1.278, 1.807, -1.916], [-1.278, 1.807, -1.916], [-6.387, 8.13, -0.639], [-3.832, 4.517, -0.639], [-6.387, 4.517, -0.639], [-1.278, 4.517, -0.639], [-8.942, 8.13, -0.639], [-1.278, 0.903, -0.639], [-7.665, 7.227, -0.639], [-5.11, 3.613, -0.639], [-5.11, 7.227, -0.639], [-2.555, 3.613, -0.639], [0.0, 0.0, -0.639], [0.0, 3.613, -0.639], [-7.665, 6.323, 0.639], [-2.555, 6.323, 0.639], [-5.11, 6.323, 0.639], [-2.555, 2.71, 0.639], [-7.665, 9.936, 0.639], [0.0, 2.71, 0.639], [-6.387, 9.033, 0.639], [-3.832, 5.42, 0.639], [-6.387, 5.42, 0.639], [-1.278, 5.42, 0.639], [-8.942, 9.033, 0.639], [-1.278, 1.807, 0.639], [-6.387, 8.13, 1.916], [-3.832, 4.517, 1.916], [-6.387, 4.517, 1.916], [-1.278, 4.517, 1.916], [-8.942, 8.13, 1.916], [-1.278, 0.903, 1.916], [-7.665, 7.227, 1.916], [-5.11, 3.613, 1.916], [-5.11, 7.227, 1.916], [-2.555, 3.613, 1.916], [-10.22, 7.227, 1.916], [0.0, 3.613, 1.916], [-7.665, 6.323, 3.194], [-2.555, 6.323, 3.194], [-5.11, 6.323, 3.194], [-2.555, 2.71, 3.194], [-7.665, 9.936, 3.194], [0.0, 2.71, 3.194], [-6.387, 9.033, 3.194], [-3.832, 5.42, 3.194], [-6.387, 5.42, 3.194], [-1.278, 5.42, 3.194], [1.278, 1.807, 3.194], [-1.278, 1.807, 3.194], [-5.109, 7.22, 4.458], [-7.661, 7.221, 4.457], [0.002, -0.002, 4.458], [-5.108, 3.605, 4.458], [-2.559, 3.61, 4.454], [-0.0, 3.613, 4.454], [-6.385, 8.122, 4.477], [-8.939, 8.121, 4.476], [-6.386, 4.504, 4.474], [-1.276, 0.894, 4.475], [-3.836, 4.509, 4.472], [-1.281, 4.507, 4.475], [-6.386, 5.402, 5.738], [-6.385, 9.026, 5.734], [-3.836, 5.41, 5.729], [-7.661, 6.304, 5.746], [1.28, 1.8, 5.733], [-5.116, 6.306, 5.748], [-1.276, 1.803, 5.726], [-7.663, 9.919, 5.744], [-1.278, 5.414, 5.73], [-2.559, 6.305, 5.748], [-2.553, 2.694, 5.742], [0.001, 2.693, 5.738], [-7.667, 7.217, 6.977], [-5.114, 7.212, 6.987], [-5.107, 3.6, 6.988], [0.002, 3.606, 6.975], [0.0, -0.002, 6.981], [-2.554, 3.601, 6.982], [-3.832, 4.496, 7.019], [-6.392, 8.111, 7.028], [-3.833, 8.103, 7.04], [-8.941, 8.114, 7.024], [-1.278, 0.892, 7.018], [-1.277, 4.495, 7.023], [-3.829, 5.385, 8.285], [-6.402, 9.014, 8.296], [1.276, 1.788, 8.295], [-6.392, 5.398, 8.305], [-1.275, 1.788, 8.286], [-1.281, 5.386, 8.297], [-7.677, 6.259, 8.34], [-5.109, 6.256, 8.338], [0.002, 2.663, 8.331], [-2.56, 2.641, 8.332], [-2.554, 6.263, 8.344], [-7.674, 9.889, 8.34], [-7.691, 7.362, 9.32], [0.003, 3.774, 9.336], [-5.108, 7.348, 9.346], [-5.106, 3.74, 9.36], [-0.001, 0.124, 9.379], [-2.547, 3.711, 9.358], [-3.822, 4.413, 9.58], [-6.398, 8.006, 9.581], [-8.949, 8.042, 9.62], [-3.833, 8.017, 9.619], [1.285, 4.434, 9.615], [-1.287, 4.406, 9.621], [-0.165, 2.376, 11.904], [-6.358, 4.615, 12.06], [-3.35, 5.115, 12.032], [-6.856, 7.658, 12.142], [-0.482, 5.73, 12.39], [-7.324, 10.412, 12.587], [-1.728, 3.851, 14.118], [-5.084, 6.356, 14.063], [1.124, 4.437, 14.184], [-2.231, 7.022, 14.118], [-5.393, 9.262, 14.178], [-8.665, 8.664, 14.229], [-3.845, 8.1, 16.276], [-0.52, 5.695, 16.206], [-7.292, 10.476, 16.205], [-3.45, 5.096, 16.2], [-0.1, 2.656, 16.246], [-6.828, 7.508, 16.232], [-2.177, 6.877, 18.291], [1.203, 4.474, 18.271], [-5.572, 9.311, 18.276], [-5.155, 6.294, 18.289], [-1.779, 3.874, 18.289], [-8.56, 8.69, 18.263], [-3.909, 8.111, 20.353], [-0.484, 5.653, 20.358], [-7.274, 10.504, 20.286], [-3.495, 5.071, 20.333], [-0.039, 2.665, 20.32], [-6.854, 7.509, 20.358]]}, "structure_relaxed_in_r2scan": {"lattice_angstrom": [[2.555, 3.613, 0.0], [-10.22, 7.227, 0.0], [2.908, -2.91, 36.135]], "species": ["Pd", "Pd", "Pd", "Pd", "Pd", "Pd", "Pd", "Pd", "La", "La", "Pd", "La", "N", "N", "N", "N", "N", "N", "B", "B", "B", "B", "B", "B", "N", "N", "N", "N", "N", "N", "B", "B", "B", "B", "B", "B", "N", "N", "N", "N", "N", "N", "B", "B", "B", "B", "B", "B", "N", "N", "B", "N", "B", "B", "N", "N", "B", "N", "B", "B", "N", "N", "N", "N", "N", "N", "B", "B", "B", "B", "B", "B", "N", "N", "N", "N", "N", "N", "B", "B", "B", "B", "B", "B", "N", "N", "N", "N", "N", "N", "B", "B", "B", "B", "B", "B", "N", "N", "N", "N", "N", "N", "B", "B", "B", "B", "B", "B", "N", "N", "N", "N", "N", "N", "B", "B", "B", "B", "B", "B", "N", "N", "N", "N", "N", "N", "B", "B", "B", "B", "B", "B", "N", "N", "N", "N", "N", "N", "B", "B", "B", "B", "B", "B", "B", "B", "B", "B", "B", "B", "N", "N", "N", "N", "N", "N", "B", "B", "B", "N", "B", "N", "B", "N", "B", "N", "N", "N", "B", "B", "B", "B", "B", "B", "N", "N", "N", "N", "N", "N", "B", "B", "B", "B", "B", "B", "N", "N", "N", "N", "N", "N", "B", "B", "B", "B", "B", "B", "N", "N", "N", "N", "N", "N", "La", "Pd", "La", "La", "Pd", "Pd", "Pd", "Pd", "Pd", "Pd", "Pd", "Pd", "Pd", "Pd", "Pd", "La", "La", "La", "Pd", "Pd", "Pd", "Pd", "Pd", "Pd", "Pd", "Pd", "Pd", "La", "La", "La"], "cartesian_positions_angstrom": [[-4.869, 6.836, -14.012], [-4.328, 3.828, -13.943], [-1.019, 1.59, -13.965], [-7.784, 6.203, -13.988], [-8.125, 9.299, -13.976], [-1.388, 4.502, -13.891], [-6.197, 4.994, -12.022], [-9.429, 7.582, -12.231], [-3.185, 5.797, -11.98], [0.442, 3.313, -11.926], [-2.653, 2.624, -11.828], [-6.541, 7.834, -11.73], [-7.681, 9.879, -9.59], [-7.67, 6.33, -9.586], [-5.083, 6.315, -9.576], [-2.558, 2.687, -9.56], [-0.001, 2.686, -9.533], [-2.562, 6.258, -9.532], [-6.371, 5.495, -9.69], [-1.28, 1.987, -9.393], [1.275, 1.906, -9.438], [-1.276, 5.572, -9.405], [-6.376, 9.275, -9.327], [-3.855, 5.631, -9.278], [1.275, 4.515, -8.329], [-3.824, 8.138, -8.351], [-1.272, 4.516, -8.318], [-8.947, 8.115, -8.32], [-3.842, 4.512, -8.302], [-6.376, 8.14, -8.322], [2.551, 3.624, -8.34], [-2.556, 3.65, -8.326], [-5.086, 7.257, -8.347], [-7.652, 7.237, -8.34], [-5.129, 3.641, -8.325], [0.001, 3.627, -8.314], [-7.669, 9.936, -7.03], [-2.551, 2.717, -7.029], [-5.108, 6.33, -7.024], [-2.556, 6.328, -7.013], [-7.659, 6.329, -7.031], [0.002, 2.713, -7.016], [-6.383, 5.425, -7.056], [1.277, 1.804, -7.016], [-1.274, 1.816, -7.005], [-1.279, 5.436, -7.007], [-6.38, 9.045, -7.006], [-3.838, 5.436, -6.985], [-3.832, 4.517, -5.739], [-6.386, 4.519, -5.756], [0.002, -0.004, -5.751], [-8.941, 8.126, -5.749], [-5.106, 7.226, -5.753], [-5.114, 3.615, -5.744], [-1.276, 4.518, -5.747], [-6.384, 8.131, -5.75], [-2.555, 3.615, -5.746], [-1.277, 0.902, -5.746], [-7.658, 7.222, -5.755], [0.001, 3.612, -5.744], [-7.664, 9.935, -4.47], [-5.109, 6.323, -4.469], [-2.555, 6.323, -4.466], [-7.665, 6.324, -4.472], [-2.553, 2.71, -4.47], [0.003, 2.71, -4.468], [-3.834, 5.421, -4.464], [-1.277, 5.422, -4.466], [-6.387, 5.421, -4.476], [1.281, 1.804, -4.47], [-6.385, 9.031, -4.47], [-1.275, 1.808, -4.467], [-6.387, 8.13, -3.194], [-3.832, 4.517, -3.194], [-6.387, 4.517, -3.194], [-1.278, 4.517, -3.194], [-8.942, 8.13, -3.194], [-1.278, 0.903, -3.194], [-7.665, 7.227, -3.194], [-5.11, 3.613, -3.194], [-5.11, 7.227, -3.194], [-2.555, 3.613, -3.194], [-10.22, 7.227, -3.194], [0.0, 3.613, -3.194], [-7.665, 6.323, -1.916], [-2.555, 6.323, -1.916], [-5.11, 6.323, -1.916], [-2.555, 2.71, -1.916], [-7.665, 9.936, -1.916], [0.0, 2.71, -1.916], [-6.387, 9.033, -1.916], [-3.832, 5.42, -1.916], [-6.387, 5.42, -1.916], [-1.278, 5.42, -1.916], [1.278, 1.807, -1.916], [-1.278, 1.807, -1.916], [-6.387, 8.13, -0.639], [-3.832, 4.517, -0.639], [-6.387, 4.517, -0.639], [-1.278, 4.517, -0.639], [-8.942, 8.13, -0.639], [-1.278, 0.903, -0.639], [-7.665, 7.227, -0.639], [-5.11, 3.613, -0.639], [-5.11, 7.227, -0.639], [-2.555, 3.613, -0.639], [0.0, 0.0, -0.639], [0.0, 3.613, -0.639], [-7.665, 6.323, 0.639], [-2.555, 6.323, 0.639], [-5.11, 6.323, 0.639], [-2.555, 2.71, 0.639], [-7.665, 9.936, 0.639], [0.0, 2.71, 0.639], [-6.387, 9.033, 0.639], [-3.832, 5.42, 0.639], [-6.387, 5.42, 0.639], [-1.278, 5.42, 0.639], [-8.942, 9.033, 0.639], [-1.278, 1.807, 0.639], [-6.387, 8.13, 1.916], [-3.832, 4.517, 1.916], [-6.387, 4.517, 1.916], [-1.278, 4.517, 1.916], [-8.942, 8.13, 1.916], [-1.278, 0.903, 1.916], [-7.665, 7.227, 1.916], [-5.11, 3.613, 1.916], [-5.11, 7.227, 1.916], [-2.555, 3.613, 1.916], [-10.22, 7.227, 1.916], [0.0, 3.613, 1.916], [-7.665, 6.323, 3.194], [-2.555, 6.323, 3.194], [-5.11, 6.323, 3.194], [-2.555, 2.71, 3.194], [-7.665, 9.936, 3.194], [0.0, 2.71, 3.194], [-6.387, 9.033, 3.194], [-3.832, 5.42, 3.194], [-6.387, 5.42, 3.194], [-1.278, 5.42, 3.194], [1.278, 1.807, 3.194], [-1.278, 1.807, 3.194], [-5.112, 7.231, 4.464], [-7.67, 7.228, 4.465], [0.004, -0.0, 4.476], [-5.107, 3.614, 4.468], [-2.55, 3.613, 4.471], [0.002, 3.615, 4.47], [-6.391, 8.131, 4.466], [-8.943, 8.135, 4.47], [-6.385, 4.516, 4.469], [-1.273, 0.903, 4.471], [-3.829, 4.517, 4.469], [-1.276, 4.52, 4.472], [-6.388, 5.422, 5.743], [-6.397, 9.037, 5.743], [-3.832, 5.422, 5.742], [-7.667, 6.321, 5.741], [1.28, 1.811, 5.755], [-5.113, 6.329, 5.746], [-1.274, 1.807, 5.754], [-7.666, 9.944, 5.758], [-1.274, 5.418, 5.755], [-2.553, 6.325, 5.75], [-2.555, 2.714, 5.754], [0.003, 2.716, 5.75], [-7.674, 7.243, 6.984], [-5.115, 7.241, 7.008], [-5.104, 3.623, 7.008], [0.008, 3.628, 7.01], [0.007, 0.009, 7.061], [-2.555, 3.614, 7.034], [-3.832, 4.524, 7.012], [-6.392, 8.135, 7.009], [-3.831, 8.133, 7.024], [-8.94, 8.141, 7.023], [-1.268, 0.911, 7.026], [-1.28, 4.521, 7.034], [-3.83, 5.43, 8.313], [-6.409, 9.059, 8.321], [1.302, 1.833, 8.352], [-6.389, 5.443, 8.324], [-1.269, 1.819, 8.341], [-1.275, 5.423, 8.354], [-7.672, 6.308, 8.297], [-5.11, 6.316, 8.316], [0.012, 2.717, 8.324], [-2.561, 2.698, 8.332], [-2.554, 6.317, 8.331], [-7.658, 9.941, 8.348], [-7.685, 7.427, 9.268], [0.018, 3.858, 9.324], [-5.112, 7.371, 9.402], [-5.104, 3.797, 9.373], [0.02, 0.083, 9.695], [-2.561, 3.676, 9.527], [-3.838, 4.503, 9.527], [-6.395, 8.062, 9.524], [-8.905, 8.115, 9.581], [-3.832, 8.087, 9.574], [1.28, 4.523, 9.585], [-1.283, 4.457, 9.606], [-0.238, 2.513, 11.705], [-6.554, 4.626, 11.856], [-3.499, 5.241, 11.892], [-7.076, 7.752, 11.944], [-0.556, 5.914, 12.0], [-7.535, 10.506, 12.047], [-1.824, 3.993, 13.886], [-5.281, 6.419, 13.877], [1.031, 4.539, 13.924], [-2.317, 7.075, 13.926], [-5.651, 9.375, 13.931], [-8.799, 8.754, 13.992], [-4.005, 8.19, 16.006], [-0.636, 5.779, 15.973], [-7.429, 10.575, 15.97], [-3.588, 5.185, 15.991], [-0.218, 2.757, 16.013], [-6.982, 7.583, 16.019], [-2.317, 6.977, 18.044], [1.077, 4.562, 18.044], [-5.707, 9.394, 18.057], [-5.294, 6.384, 18.057], [-1.904, 3.96, 18.047], [-8.697, 8.784, 18.04], [-4.032, 8.196, 20.141], [-0.605, 5.743, 20.114], [-7.424, 10.607, 20.082], [-3.611, 5.159, 20.072], [-0.176, 2.749, 20.076], [-6.992, 7.606, 20.102]]}}, {"contact_face": "(110)", "contact_strains_percent": [5.3, 5.3], "area_angstrom2": 27.7, "formula": "B45La5N45Pd14", "electron_barrier_eV": 2.16, "hole_barrier_eV": 3.62, "interface_energy_J_per_m2": 3.24, "rough_electron_barriers_at_the_semiconductors_upper_and_lower_faces_from_the_field_in_its_middle_eV": [2.1, 2.22], "k_mesh": [6, 4, 1], "largest_force_eV_per_angstrom": 0.327, "relaxation_settled": true, "thickest_mixed_layer_angstrom": 0.0, "contact_atoms": 19, "contact_atoms_over_3.6_angstrom_from_the_semiconductors": 14, "structure_from_the_learned_potential": {"lattice_angstrom": [[2.555, 3.613, 0.0], [-5.11, 3.613, 0.0], [2.339, 0.001, 33.897]], "species": ["La", "Pd", "Pd", "Pd", "Pd", "La", "Pd", "N", "N", "N", "B", "B", "B", "N", "B", "N", "N", "B", "B", "N", "N", "N", "B", "B", "B", "B", "B", "N", "N", "B", "N", "N", "B", "N", "B", "N", "B", "N", "N", "N", "B", "B", "B", "N", "N", "N", "B", "B", "B", "N", "N", "N", "B", "B", "B", "N", "N", "N", "B", "B", "B", "N", "N", "N", "B", "B", "B", "N", "N", "N", "B", "B", "B", "B", "B", "N", "B", "N", "N", "B", "B", "B", "N", "N", "N", "B", "B", "N", "B", "N", "N", "B", "B", "B", "N", "N", "N", "Pd", "La", "Pd", "Pd", "Pd", "La", "Pd", "Pd", "Pd", "La", "Pd", "Pd"], "cartesian_positions_angstrom": [[-1.098, 2.182, -15.04], [-3.636, 4.036, -14.826], [-1.175, 4.974, -13.526], [1.607, 3.036, -13.453], [-0.796, 2.044, -12.419], [-3.448, 3.743, -11.844], [-0.139, 4.299, -11.103], [-2.534, 6.226, -9.634], [-0.003, 2.64, -9.584], [-2.566, 2.678, -9.553], [-1.249, 5.46, -9.467], [-1.301, 1.914, -9.447], [1.288, 1.981, -9.355], [1.28, 4.476, -8.337], [0.001, -0.018, -8.322], [-3.834, 4.478, -8.337], [-1.271, 4.474, -8.298], [-2.548, 3.595, -8.284], [0.0, 3.596, -8.283], [-2.555, 6.318, -7.038], [-2.555, 2.697, -7.014], [0.002, 2.695, -7.019], [-1.279, 5.415, -7.001], [-1.276, 1.795, -6.999], [1.282, 1.804, -6.99], [0.001, -0.008, -5.743], [0.001, 3.608, -5.734], [-1.276, 0.891, -5.746], [-1.275, 4.511, -5.746], [-2.549, 3.605, -5.731], [-3.832, 4.506, -5.745], [-2.554, 6.315, -4.476], [-1.276, 1.805, -4.464], [-0.001, 2.706, -4.472], [-1.271, 5.42, -4.465], [-2.551, 2.706, -4.465], [1.276, 1.807, -4.46], [-1.278, 4.517, -3.194], [-3.832, 4.517, -3.194], [-1.278, 0.903, -3.194], [-2.555, 3.613, -3.194], [-5.11, 3.613, -3.194], [0.0, 3.613, -3.194], [-2.555, 2.71, -1.916], [-2.555, 6.323, -1.916], [0.0, 2.71, -1.916], [-1.278, 5.42, -1.916], [1.278, 1.807, -1.916], [-1.278, 1.807, -1.916], [-1.278, 4.517, -0.639], [-3.832, 4.517, -0.639], [-1.278, 0.903, -0.639], [-2.555, 3.613, -0.639], [0.0, 0.0, -0.639], [0.0, 3.613, -0.639], [-2.555, 2.71, 0.639], [-2.555, 6.323, 0.639], [0.0, 2.71, 0.639], [-1.278, 5.42, 0.639], [-3.832, 5.42, 0.639], [-1.278, 1.807, 0.639], [-1.278, 4.517, 1.916], [-3.832, 4.517, 1.916], [-1.278, 0.903, 1.916], [-2.555, 3.613, 1.916], [-5.11, 3.613, 1.916], [0.0, 3.613, 1.916], [-2.555, 2.71, 3.194], [-2.555, 6.323, 3.194], [0.0, 2.71, 3.194], [-1.278, 5.42, 3.194], [1.278, 1.807, 3.194], [-1.278, 1.807, 3.194], [-0.0, -0.001, 4.459], [0.001, 3.608, 4.46], [-1.277, 4.508, 4.476], [-2.552, 3.609, 4.463], [-1.279, 0.895, 4.473], [-3.831, 4.508, 4.481], [-1.275, 5.421, 5.713], [-1.272, 1.798, 5.73], [1.284, 1.808, 5.724], [0.004, 2.699, 5.743], [-2.546, 6.315, 5.748], [-2.555, 2.701, 5.753], [0.001, 3.593, 7.016], [0.001, -0.001, 7.013], [1.277, 4.475, 7.035], [-2.547, 3.595, 7.034], [-1.275, 4.49, 7.056], [-3.826, 4.488, 7.07], [-1.273, 5.603, 8.076], [1.269, 1.946, 8.134], [-1.253, 1.832, 8.219], [-0.002, 2.659, 8.291], [-2.54, 2.629, 8.344], [-2.557, 6.256, 8.349], [-0.326, 0.667, 9.974], [-1.191, 3.79, 10.403], [-3.835, 3.048, 11.917], [-1.592, 1.498, 12.128], [-1.395, 4.077, 13.337], [1.214, 2.203, 13.063], [-3.898, 3.12, 14.707], [-1.208, 1.207, 14.794], [1.267, 2.169, 16.005], [-1.305, 3.988, 16.156], [-1.342, 1.307, 17.567], [-3.823, 3.066, 17.552]]}, "structure_relaxed_in_r2scan": {"lattice_angstrom": [[2.555, 3.613, 0.0], [-5.11, 3.613, 0.0], [2.281, 0.095, 33.982]], "species": ["La", "Pd", "Pd", "Pd", "Pd", "La", "Pd", "N", "N", "N", "B", "B", "B", "N", "B", "N", "N", "B", "B", "N", "N", "N", "B", "B", "B", "B", "B", "N", "N", "B", "N", "N", "B", "N", "B", "N", "B", "N", "N", "N", "B", "B", "B", "N", "N", "N", "B", "B", "B", "N", "N", "N", "B", "B", "B", "N", "N", "N", "B", "B", "B", "N", "N", "N", "B", "B", "B", "N", "N", "N", "B", "B", "B", "B", "B", "N", "B", "N", "N", "B", "B", "B", "N", "N", "N", "B", "B", "N", "B", "N", "N", "B", "B", "B", "N", "N", "N", "Pd", "La", "Pd", "Pd", "Pd", "La", "Pd", "Pd", "Pd", "La", "Pd", "Pd"], "cartesian_positions_angstrom": [[-0.992, 2.122, -15.075], [-3.547, 3.978, -14.896], [-1.103, 4.937, -13.57], [1.636, 2.983, -13.528], [-0.818, 2.027, -12.397], [-3.507, 3.725, -11.955], [-0.181, 4.272, -11.146], [-2.541, 6.256, -9.62], [-0.004, 2.666, -9.56], [-2.563, 2.724, -9.546], [-1.237, 5.468, -9.521], [-1.313, 1.938, -9.475], [1.288, 2.018, -9.344], [1.277, 4.507, -8.333], [0.003, 0.004, -8.357], [-3.836, 4.514, -8.33], [-1.274, 4.505, -8.297], [-2.55, 3.629, -8.32], [-0.009, 3.628, -8.308], [-2.551, 6.326, -7.034], [-2.556, 2.715, -7.014], [-0.004, 2.704, -7.02], [-1.272, 5.42, -7.021], [-1.284, 1.807, -7.016], [1.278, 1.82, -7.005], [0.002, -0.004, -5.752], [-0.002, 3.61, -5.75], [-1.277, 0.896, -5.748], [-1.277, 4.512, -5.744], [-2.555, 3.611, -5.744], [-3.834, 4.518, -5.75], [-2.554, 6.322, -4.468], [-1.277, 1.806, -4.471], [-0.001, 2.712, -4.469], [-1.277, 5.417, -4.472], [-2.555, 2.707, -4.465], [1.276, 1.809, -4.469], [-1.278, 4.517, -3.194], [-3.832, 4.517, -3.194], [-1.278, 0.903, -3.194], [-2.555, 3.613, -3.194], [-5.11, 3.613, -3.194], [0.0, 3.613, -3.194], [-2.555, 2.71, -1.916], [-2.555, 6.323, -1.916], [0.0, 2.71, -1.916], [-1.278, 5.42, -1.916], [1.278, 1.807, -1.916], [-1.278, 1.807, -1.916], [-1.278, 4.517, -0.639], [-3.832, 4.517, -0.639], [-1.278, 0.903, -0.639], [-2.555, 3.613, -0.639], [0.0, 0.0, -0.639], [0.0, 3.613, -0.639], [-2.555, 2.71, 0.639], [-2.555, 6.323, 0.639], [0.0, 2.71, 0.639], [-1.278, 5.42, 0.639], [-3.832, 5.42, 0.639], [-1.278, 1.807, 0.639], [-1.278, 4.517, 1.916], [-3.832, 4.517, 1.916], [-1.278, 0.903, 1.916], [-2.555, 3.613, 1.916], [-5.11, 3.613, 1.916], [0.0, 3.613, 1.916], [-2.555, 2.71, 3.194], [-2.555, 6.323, 3.194], [0.0, 2.71, 3.194], [-1.278, 5.42, 3.194], [1.278, 1.807, 3.194], [-1.278, 1.807, 3.194], [0.0, 0.002, 4.466], [0.002, 3.609, 4.471], [-1.278, 4.513, 4.47], [-2.555, 3.608, 4.479], [-1.276, 0.901, 4.468], [-3.83, 4.516, 4.474], [-1.279, 5.423, 5.727], [-1.276, 1.797, 5.754], [1.28, 1.812, 5.736], [-0.001, 2.701, 5.735], [-2.55, 6.322, 5.737], [-2.556, 2.702, 5.754], [0.006, 3.606, 7.045], [-0.01, 0.01, 7.037], [1.28, 4.487, 7.024], [-2.549, 3.608, 7.072], [-1.276, 4.506, 7.053], [-3.835, 4.504, 7.058], [-1.268, 5.635, 8.064], [1.258, 1.972, 8.13], [-1.239, 1.804, 8.288], [0.0, 2.688, 8.27], [-2.542, 2.645, 8.326], [-2.56, 6.278, 8.315], [-0.438, 0.563, 10.016], [-1.088, 3.823, 10.419], [-3.738, 3.103, 11.938], [-1.498, 1.562, 12.14], [-1.29, 4.132, 13.324], [1.294, 2.25, 13.124], [-3.829, 3.158, 14.715], [-1.137, 1.234, 14.804], [1.338, 2.199, 16.066], [-1.24, 4.013, 16.166], [-1.285, 1.333, 17.602], [-3.774, 3.106, 17.566]]}}], "notes_on_the_results": {"notes": ["the search could add or remove atoms at the chemical potentials given, as if from a reservoir, and the interface energy includes what that gained; had the two crystals been their only source, with pure elements left over, the same cells would give 3.59 J/m², or less if those elements reacted in turn"]}, "run_times": ["structure search with the learned potential PET-MAD, 2 runs (109 to 234 atoms): 863 to 1,864 s each on 16 vCPUs (AMD EPYC).", "r²SCAN relaxation in our DFT code, 2 runs (109 to 234 atoms): 184 to 977 s each on 16 vCPUs (AMD EPYC).", "r²SCAN single point in our DFT code (234 atoms): 628 s on 16 vCPUs (AMD EPYC).", "r²SCAN single point in our DFT code (109 atoms): 107 s on 16 vCPUs (Intel Xeon)."]}